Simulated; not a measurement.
{"formula": "Sr2Pd3AgSb4", "space_group": "P-4m2", "property": "relaxed structure and formation energy", "method": {"name": "r²SCAN", "program": "dft", "known_error": "On compounds other than oxides and halides in our tests, it missed measured formation enthalpies by 0.06 eV per atom and volumes by 1.6% on average. Its competing phases and elements may have used any of our builds. Put on one zero, their energies agreed within 0.13 meV per atom in nine of ten, but about one magnetic run in fifty ended in another state."}, "notes": ["A learned potential took the relaxation's first steps, and DFT finished it. No distortion of lower symmetry was looked for, except any that an order of spins or orbitals brings, so the crystal may be unstable against one.", "The values with spin–orbit coupling rest on a further run, with no atom moved. All the others leave it out.", "The hull is built from a list of measured and predicted phases of these elements, in the same method. Most of those were relaxed by a learned potential and then loosely by DFT, which in a few left the potential's cell as it was.", "In our tests the cohesive energies of 22 transition metals missed by 0.4 eV per atom on average, and a compound carries its elements' errors in proportion.", "The states at the Fermi level are averaged over about 0.1 eV.", "A label such as Pd1 counts that element's sites, in the structure's order.", "The formation energy is relative to fcc Sr (ferromagnetic in r²SCAN, unlike the real metal; the moments lower that metal by about 8 meV per Sr atom), fcc Pd (ferromagnetic in r²SCAN, unlike the real metal; the moments lower that metal by about 10 meV per Pd atom), fcc Ag and rhombohedral Sb.", "Our list of phases has no other structure of this formula, so none was compared."], "structure": {"cell": {"a": 4.679, "c": 10.965}, "sites": [["Sr", "2g", 0, 0.5, 0.245], ["Pd", "1a", 0, 0, 0], ["Pd", "2g", 0, 0.5, 0.6236], ["Ag", "1b", 0.5, 0.5, 0], ["Sb", "1c", 0.5, 0.5, 0.5], ["Sb", "1d", 0, 0, 0.5], ["Sb", "2g", 0, 0.5, 0.8645]], "relaxed_in": "r²SCAN", "before_relaxation": {"source": "a calculated one from the Alexandria database", "space_group": "P-4m2", "cell": {"a": 4.704, "c": 11.077}, "sites": [["Sr", "2g", 0, 0.5, 0.2438], ["Pd", "1a", 0, 0, 0], ["Pd", "2g", 0, 0.5, 0.6252], ["Ag", "1b", 0.5, 0.5, 0], ["Sb", "1c", 0.5, 0.5, 0.5], ["Sb", "1d", 0, 0, 0.5], ["Sb", "2g", 0, 0.5, 0.8646]]}}, "values": {"formation_energy_eV_per_atom": -0.751, "energy_above_hull_meV_per_atom": 13, "cohesive_energy_eV_per_atom": 3.65, "band_gap_eV": 0.0, "states_at_fermi_level_per_eV_per_atom": 0.38, "unenhanced_sommerfeld_coefficient_mJ_per_K2_per_mol_of_atoms": 0.89, "density_g_per_cm3": 7.53, "volume_Å3_per_atom": 24.01, "magnetic_order": "none", "formation_energy_with_spin_orbit_eV_per_atom": -0.747, "band_gap_with_spin_orbit_eV": 0.0, "states_at_fermi_level_with_spin_orbit_per_eV_per_atom": 0.37, "dimensions_of_bonding": 3, "is_polar": false, "nearest_neighbours_Å": {"Pd–Sb": 2.64, "Ag–Sb": 2.77, "Sr–Sb": 3.52}, "neighbours": {"Sr": "8 Sb (4 at 3.52 and 4 at 3.65 Å), 6 Pd (2 at 3.56 and 4 at 3.61 Å) and 2 Ag at 3.56 Å [1 more Sb at 4.17 Å]", "Pd1": "4 Sb at 2.77 Å, 4 Ag at 3.31 Å and 4 Sr at 3.56 Å", "Pd2": "5 Sb (1 at 2.64 and 4 at 2.70 Å) and 4 Sr at 3.61 Å", "Ag": "4 Sb at 2.77 Å, 4 Pd at 3.31 Å and 4 Sr at 3.56 Å", "Sb1 and Sb2": "4 Pd at 2.70 Å, 4 Sb at 3.31 Å and 4 Sr at 3.65 Å [distorted cuboctahedron]", "Sb3": "3 Pd (1 at 2.64 and 2 at 2.77 Å), 2 Ag at 2.77 Å and 4 Sr at 3.52 Å [1 more Sr at 4.17 Å]"}, "lowest_mixture_of_other_formulas": [{"formula": "SrPd2Sb2", "space_group": "P4/nmm", "share_of_atoms": 0.5, "formation_energy_eV_per_atom": -0.828, "structure_is_from": "the Materials Project"}, {"formula": "SrAgSb", "space_group": "P6_3/mmc", "share_of_atoms": 0.3, "formation_energy_eV_per_atom": -0.879, "structure_is_by_analogy": true}, {"formula": "PdSb", "space_group": "P6_3/mmc", "share_of_atoms": 0.2, "formation_energy_eV_per_atom": -0.429, "structure_is_from": "the Materials Project"}], "energy_above_that_mixture_meV_per_atom": 13}, "notes_on_the_results": {"notes": ["No lower state came from starting with parallel spins."]}, "run_times": {"relaxation_and_ground_state": ["The learned potential PET-MAD, first guess at the structure, which DFT may not use (10 atoms): 15 s on 4 vCPUs (AMD EPYC).", "r²SCAN single point, 5 runs (10 atoms): from 12 s (128 k-points, light settings) to 27 s (384 k-points) on 4 vCPUs (AMD EPYC), summing to 96 s.", "r²SCAN relaxation (10 atoms, 192 k-points, 4 steps): 12 s on 16 vCPUs (AMD EPYC).", "r²SCAN single point with band energies (10 atoms, 196 k-points, bands at 93 k-points): 14 s on 16 vCPUs (AMD EPYC).", "r²SCAN single point with density of states (10 atoms, 72 k-points, 576-point k-mesh for the density of states): 20 s on 4 vCPUs (AMD EPYC).", "r²SCAN+SOC single point with density of states (10 atoms, 72 k-points, 576-point k-mesh for the density of states): 35 s on 16 vCPUs (AMD EPYC).", "Together these used 25 vCPU-minutes."]}}